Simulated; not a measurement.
{"formula": "Dy2O3", "space_group": "C2/m", "property": "a calculation that gave no result", "of": {"calculation": "a search for hops corrected by DFT", "settings": {"ion": "Dy", "by": "vacancy", "directions": 1}}, "method": {"name": "a search for hops corrected by DFT, for the crystal as relaxed in r²SCAN", "program": "UPET 0.3.1, and our DFT code"}, "notes": ["The remaining notes are on the crystal's structure and ground state.", "Dy is calculated as trivalent, with its 4f electrons held in the core, so their moment and levels are left out. Its PAW file is pslibrary's, regenerated with an added f projector that was set by agreement with VASP.", "The gap in r²SCAN is usually too narrow, but the 4f levels that are left out, above all Pr's and Tb's, can really lie inside a wide gap, and make the real one narrower still."], "caution": "The crystal's structure or ground state is in some doubt; see the notes after the results.", "structure": {"cell": {"a": 13.91, "b": 3.486, "c": 8.596, "beta": 100.07}, "sites": [["Dy", "4i", 0.135, 0, 0.487], ["Dy", "4i", 0.1907, 0, 0.1373], ["Dy", "4i", 0.4669, 0, 0.1869], ["O", "2a", 0, 0, 0], ["O", "4i", 0.0287, 0, 0.6564], ["O", "4i", 0.2941, 0, 0.3764], ["O", "4i", 0.3251, 0, 0.0299], ["O", "4i", 0.3721, 0, 0.7175]], "relaxed_in": "r²SCAN", "starting_structure": "a calculated one from the Open Quantum Materials Database"}, "ground_state": {"method": "r²SCAN", "program": "our DFT code", "energy_above_hull_meV_per_atom": 27, "magnetic_order_without_4f_moments": "none"}, "notes_on_the_results": {"notes": ["No barrier is given for Dy by vacancies, since DFT didn't settle the saddle in 10 steps from the learned potential's structure. The search ran in the learned potential PET-OMat, in a supercell of 45 atoms that repeats every 8.6 Å, with the crystal's lattice held. The vacancy is made by removing Dy³⁺, against a uniform background charge. A real vacancy may take a lower charge than that. As the potential relaxes it in this supercell, without DFT, the vacancy is lowest at Dy1. It is 0.08 eV higher at Dy3 and 0.25 eV higher at Dy2. In r²SCAN, Dy3 is the lowest, and Dy1 is 0.09 eV higher and Dy2 is 0.09 eV higher. Energies are counted from the vacancy's lowest form, and the potential's values, in the same supercell, are in brackets. Those values and all of the potential's other figures below come from structures that the potential relaxed and DFT didn't. The potential's figures are counted from its own lowest form, which it puts 0.08 eV below the one that is lowest in r²SCAN. The vacancy's hops calculated in r²SCAN are one from Dy2 to Dy2, of 3.49 Å along b, with its saddle at 1.10 eV (1.13); one from Dy3 to Dy1, of 3.78 Å, at 1.34 eV (1.18). DFT's steps broke off before they had settled the saddle at 1.34 eV, so that energy is only the last step's, and is no result. The potential's own energies, on structures that it relaxed and DFT didn't, give 1.13 eV in this supercell. Taken as they stand, DFT's give a path along b at 1.10 eV. That figure comes from a run that broke down, so it is no result. The potential's own figures are also in doubt, since the vacancy's forms shift against each other by 0.43 eV between supercells of 45 and 315 atoms. Within one search, any second potential only recalculates the energies, with no atom moved, and its figures aren't given here.", "The remaining notes are on the crystal's structure and ground state.", "The crystal lies 27 meV per atom above another structure of this formula, one from the Materials Project in space group Ia-3."]}, "run_times": {"this_calculation": ["The learned potential PET-OMat, relaxations and nudged elastic bands for a vacancy's hops, then single points of the smaller cell in MACE-MPA-0 (44 atoms, at least 11 paths, minima and saddles relaxed again with 314 atoms): 12 min on 16 vCPUs (Intel Xeon).", "The learned potential PET-OMat, finite-difference Hessian to precondition DFT's steps, 5 runs (44 atoms): 17 to 20 s each on 4 vCPUs (Intel Xeon), summing to 92 s.", "Our DFT code, r²SCAN single point, 37 runs (44 atoms, 1 k-point, charged cell): 10 to 16 s each on 4 vCPUs (AMD EPYC), summing to 7.3 min.", "Together these used 3.8 vCPU-hours."]}}